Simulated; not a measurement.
{"formula": "SrNi4Sn2", "space_group": "I4/mcm", "property": "Bader charges", "method": {"name": "r²SCAN, with Bader's analysis of the density", "program": "our DFT code", "known_error": "In our tests on over 100 crystals, our DFT code's and VASP's mean charges of an element differed by 0.01 e in the median, and by about 0.3 e at most, in perchlorates, where our DFT code's match a calculation with all the electrons."}, "notes": ["A Bader charge is not an oxidation state: in a salt it's usually smaller, and in an alloy it also counts how the atoms share the space.", "Our own script averages the atoms' charges, and gives any maximum of the density on a bond between two like atoms of a non-metal or metalloid to those atoms.", "Electrons between the atoms, as in an electride, count as an atom's unless the density has a maximum there.", "The values leave out spin–orbit coupling."], "structure": {"cell": {"a": 7.839, "c": 7.718}, "sites": [["Sr", "4a", 0, 0, 0.25], ["Ni", "16l", 0.1345, 0.6345, 0.1615], ["Sn", "8h", 0.3392, 0.8392, 0]], "relaxed_in": "r²SCAN", "starting_structure": "a calculated one from the Materials Project"}, "values": {"mean_charges_e": {"Sr": 1.34, "Ni": -0.37, "Sn": 0.06}, "mean_basin_volumes_Å3": {"Sr": 18.3, "Ni": 14.4, "Sn": 21.4}}, "ground_state": {"method": "r²SCAN", "program": "our DFT code", "energy_above_hull_meV_per_atom": 17, "magnetic_order": "none"}, "run_times": {"this_property": ["Our DFT code, r²SCAN single point with Bader charges (14 atoms, 8×8×8 k-mesh): 61 s on 4 vCPUs (AMD EPYC)."]}}